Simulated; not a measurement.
{"formula": "Gd2Ni2O5", "space_group": "P4/mmm", "property": "effective masses", "method": {"name": "r²SCAN+U without spin–orbit coupling or phonons, as the bare bands' conductivity masses, averaged over each edge's carriers at 300 K", "program": "The DFT code and BoltzTraP2 26.3.1", "known_error": "We have no test on magnets, whose masses depend strongly on the functional and the U."}, "notes": ["A carrier's mass is the harmonic mean over directions.", "The distance to the next band is the least at one k-point, among the states within 0.1 eV of the edge.", "Spin–orbit coupling on its heavy atoms can change the masses markedly.", "The moments are held in their order, which a real crystal may have lost at 300 K. Another order, even of nearly the same energy, can halve or double a heavy mass.", "Values are capped at 50 mₑ. A heavier mass is only rough, and the interpolation's noise can make it far too light.", "These masses can depend strongly on the U, and with the same U two codes differed by a quarter in one of our tests. Real carriers in such a crystal may hop as small polarons, which are left out.", "The remaining notes are on the crystal's structure and ground state.", "In our tests on oxides, the gap in r²SCAN with a U missed measured ones by 0.5 eV on average, and was about as often too wide as too narrow.", "r²SCAN+U can choose the wrong magnetic order, or give one to a crystal that really has none."], "caution": "Some of these results are doubtful; see the notes after them.", "structure": {"cell": {"a": 3.879, "c": 6.903}, "sites": [["Gd", "1a", 0, 0, 0], ["Gd", "1b", 0, 0, 0.5], ["Ni", "2h", 0.5, 0.5, 0.2757], ["O", "1c", 0.5, 0.5, 0], ["O", "4i", 0, 0.5, 0.2858]], "relaxed_in": "r²SCAN+U (U = 2.4 eV on Ni)", "starting_structure": "a calculated one from the Open Quantum Materials Database"}, "values": {"electron_mass_mₑ": 0.89, "electron_masses_by_direction_mₑ": {"in the ab plane": 0.94, "along c": 0.81}, "electron_density_of_states_mass_mₑ": 0.88, "effective_density_of_conduction_states_at_300_K_per_cm3": 2.1e+19, "distance_to_the_next_conduction_band_of_its_spin_eV": 0.61, "hole_mass_mₑ": 1.0, "hole_masses_by_direction_mₑ": {"in the ab plane": 0.67, "along c": "over 50"}, "hole_density_of_states_mass_mₑ": 4.5, "effective_density_of_valence_states_at_300_K_per_cm3": 2.4e+20, "distance_to_the_next_valence_band_of_its_spin_eV": 0.01}, "ground_state": {"method": "r²SCAN+U", "program": "dft", "energy_above_hull_meV_per_atom": 276, "magnetic_order": "antiferromagnetic"}, "notes_on_the_results": {"notes": ["Holes: 0.67 mₑ in the ab plane and 98 along c, with a harmonic mean of 1.00. Their density-of-states mass, with all bands and valleys, is 4.52 mₑ. At the edge's own wavevector, the next band of its spin lies 0.02 eV lower. Among the states within 0.1 eV of the edge, that vertical distance falls to about 0.01 eV.", "The gap of these bands, 1.10 eV, is well under HSE06's, 1.98, but HSE06 can overstate the gaps of such compounds, so either may be the nearer.", "The magnetic cell is twice as large as the crystal's primitive cell. That folds the bands, so the next band can be the same one, brought from another wavevector."]}, "run_times": {"this_property": ["r²SCAN+U single point with band energies, 5 runs (18 atoms, 192 k-points, spin-polarised): from 23 s (bands at 39 k-points) to 2.2 min (bands at 320 k-points) on 16 vCPUs, summing to 6.5 min.", "BoltzTraP2, band interpolation and Boltzmann transport (18 atoms, 6 bands, 414 irreducible k-points): 5 s on 4 vCPUs (Intel Xeon).", "Together these used 1.7 vCPU-hours."]}}